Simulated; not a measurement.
{"material": "amorphous Hf₀.₉Si₀.₁O₁.₄₅N₀.₃₆ on SiGe", "family": "amorphous insulators on silicon, germanium and other cubic channels", "design": {"channel": "SiGe", "host": "Hf", "guest": "Si", "share": 0.1, "nitrogen": 0.2}, "what": "one cell of amorphous Hf₀.₉Si₀.₁O₁.₄₅N₀.₃₆", "formula": "Hf34N14O55Si4", "method": "Quenched from the melt with the learned potential PET-MAD, which also gave the vibrations, and relaxed with its cell in r²SCAN (our DFT code). The gap with vibrations is from one snapshot, so its difference from the gap at rest is noisy. A gap is at Γ. It passes over one filled level for every 20 anions, and up to as many empty ones that are spread over fewer than ten atoms. The optical permittivity is from r²SCAN in VASP.", "check_against_measurements": {"summary": "This method failed its check, against internal photoemission from one group on 12 channels and photoemission from seven groups on silicon. Between channels, a change in the insulator's conduction edge over the channel's valence edge was 0.68 eV off (root mean square), where 0.5 was allowed and predicting no change gives 0.70. A change of insulator was 0.69 eV off for electrons, against 0.64, and 0.87 for holes, against 0.92. Without silica, both were about twice as far off as predicting no change. Against internal photoemission, the conduction edges of insulators other than silica lay 0.5 eV too low on silicon, on average, and 0.5 eV too high on germanium. Barriers for holes were 0.7 eV too high on average, and Al₂O₃'s and HfO₂'s on silicon 0.9 to 2.3 eV too high. Nine of the alloy channels weren't compared, SiGe among them. The channel's gap, which the barrier for electrons subtracts, is unchecked, as are the density, the permittivity and the bonds.", "properties": {}}, "caveats": ["By our own rule, a cell is partly crystallised if its cations' strongest Bragg peak is over half a perfect crystal's. Glassy ones have 0.15 to 0.4 of it, and some lie between.", "The hybrid's gaps of these glasses can miss those of real films by about 2 eV either way. Silica's is 9.9 eV against a measured 8.9 (Afanas'ev and Stesmans, 2000)."], "quench_ps": 14.1, "partly_crystallised": false, "density_g_cm3": 8.394, "optical_permittivity_zz": 4.34, "gap_ev": {"r2scan": 3.505, "hse06": 4.376, "dielectric_dependent_pbe0": 4.964, "dielectric_dependent_pbe0_with_vibrations": 4.854}, "cations": {"Hf": {"anions_around": 6.206, "median_bond_angstrom": 2.129}, "Si": {"anions_around": 4.25, "median_bond_angstrom": 1.65}}, "largest_force_left_ev_angstrom": 0.041, "structure_from_learned_potential": {"lattice_angstrom": [[11.303, 0.0, 0.0], [0.0, 11.303, 0.0], [0.0, 0.0, 11.303]], "sites_fractional": [["Hf", 0.705, 0.5378, 0.9456], ["Hf", 0.058, 0.3735, 0.4056], ["Hf", 0.7554, 0.8265, 0.0421], ["O", 0.328, 0.8646, 0.6513], ["O", 0.6187, 0.7503, 0.3194], ["Hf", 0.669, 0.577, 0.2164], ["O", 0.489, 0.1178, 0.8185], ["Hf", 0.4102, 0.5633, 0.7788], ["N", 0.4414, 0.0696, 0.3739], ["O", 0.1721, 0.9515, 0.8035], ["O", 0.8309, 0.454, 0.8524], ["Si", 0.4726, 0.7559, 0.3046], ["O", 0.361, 0.5396, 0.6025], ["Si", 0.3434, 0.1741, 0.028], ["N", 0.0068, 0.4485, 0.2444], ["O", 0.1905, 0.0337, 0.4878], ["O", 0.3177, 0.291, 0.4799], ["O", 0.991, 0.5062, 0.5197], ["O", 0.8132, 0.6971, 0.9133], ["Hf", 0.5644, 0.0019, 0.26], ["O", 0.46, 0.2612, 0.0123], ["Hf", 0.7874, 0.8287, 0.3439], ["N", 0.4165, 0.353, 0.2464], ["N", 0.9417, 0.0125, 0.3298], ["O", 0.556, 0.0998, 0.1216], ["Si", 0.9154, 0.7403, 0.8213], ["Hf", 0.9609, 0.6859, 0.515], ["Hf", 0.7926, 0.0951, 0.0957], ["O", 0.9858, 0.305, 0.7576], ["Hf", 0.3343, 0.209, 0.3189], ["Hf", 0.4058, 0.4648, 0.393], ["O", 0.5702, 0.4605, 0.0689], ["O", 0.4503, 0.6107, 0.2865], ["N", 0.722, 0.1762, 0.2463], ["O", 0.9153, 0.8942, 0.0367], ["O", 0.3242, 0.1181, 0.1617], ["Hf", 0.178, 0.797, 0.7055], ["O", 0.8195, 0.412, 0.6155], ["O", 0.0409, 0.6601, 0.0752], ["Hf", 0.7994, 0.1216, 0.3938], ["Hf", 0.1154, 0.3538, 0.1275], ["O", 0.8818, 0.3116, 0.3822], ["O", 0.8769, 0.0658, 0.5689], ["O", 0.3398, 0.4211, 0.8502], ["Hf", 0.3623, 0.9967, 0.7924], ["Hf", 0.9464, 0.6166, 0.2058], ["O", 0.6948, 0.9774, 0.4067], ["Hf", 0.0288, 0.9666, 0.923], ["O", 0.3932, 0.5988, 0.97], ["N", 0.4523, 0.8557, 0.1852], ["Hf", 0.3577, 0.9664, 0.4947], ["O", 0.8863, 0.8775, 0.7832], ["O", 0.2725, 0.6782, 0.7993], ["O", 0.045, 0.8423, 0.5758], ["O", 0.1479, 0.6492, 0.5935], ["Hf", 0.8047, 0.9185, 0.628], ["Hf", 0.8427, 0.3491, 0.2037], ["O", 0.4044, 0.8081, 0.4178], ["O", 0.2202, 0.5002, 0.0855], ["O", 0.6698, 0.3956, 0.2715], ["N", 0.2642, 0.7918, 0.0303], ["O", 0.7696, 0.2054, 0.7717], ["O", 0.9253, 0.1055, 0.9177], ["Hf", 0.5898, 0.2772, 0.1451], ["O", 0.7996, 0.725, 0.1912], ["Hf", 0.8768, 0.2829, 0.9139], ["Hf", 0.1779, 0.6429, 0.9692], ["N", 0.985, 0.7493, 0.3477], ["O", 0.0931, 0.5215, 0.8406], ["O", 0.6556, 0.9697, 0.695], ["O", 0.5795, 0.5624, 0.8199], ["O", 0.1178, 0.0218, 0.0651], ["Hf", 0.8693, 0.2373, 0.6275], ["O", 0.0289, 0.3545, 0.974], ["Hf", 0.1685, 0.3464, 0.8471], ["Hf", 0.2156, 0.1932, 0.5901], ["O", 0.5558, 0.4522, 0.4772], ["Hf", 0.0658, 0.9099, 0.405], ["N", 0.2434, 0.2819, 0.01], ["Hf", 0.7246, 0.4152, 0.4603], ["O", 0.6208, 0.6927, 0.0493], ["N", 0.7341, 0.2607, 0.0271], ["N", 0.149, 0.2463, 0.2854], ["O", 0.7285, 0.9357, 0.1859], ["Hf", 0.972, 0.4798, 0.7105], ["O", 0.1641, 0.4168, 0.6526], ["O", 0.9163, 0.6535, 0.7071], ["Hf", 0.0608, 0.1004, 0.2175], ["O", 0.7034, 0.9834, 0.9643], ["O", 0.2184, 0.4912, 0.4316], ["O", 0.7828, 0.5617, 0.3644], ["N", 0.805, 0.7811, 0.5182], ["Si", 0.2195, 0.5257, 0.574], ["O", 0.7225, 0.2346, 0.5133], ["N", 0.9459, 0.2089, 0.1368], ["Hf", 0.277, 0.9372, 0.1259], ["O", 0.0449, 0.2425, 0.536], ["O", 0.2082, 0.1982, 0.7626], ["Hf", 0.4459, 0.7651, 0.0089], ["O", 0.4614, 0.865, 0.8703], ["O", 0.0534, 0.7624, 0.8618], ["N", 0.805, 0.5128, 0.1129], ["Hf", 0.6511, 0.081, 0.8255], ["O", 0.3627, 0.0846, 0.628], ["O", 0.3297, 0.0445, 0.9667], ["Hf", 0.3822, 0.4284, 0.0402], ["O", 0.1804, 0.9408, 0.2748]]}, "structure_after_r2scan": {"lattice_angstrom": [[11.147, 0.008, -0.147], [0.008, 11.343, 0.029], [-0.147, 0.029, 11.355]], "sites_fractional": [["Hf", 0.7084, 0.5425, 0.9448], ["Hf", 0.0577, 0.3752, 0.4054], ["Hf", 0.7455, 0.8279, 0.0388], ["O", 0.3227, 0.8711, 0.656], ["O", 0.6273, 0.746, 0.3121], ["Hf", 0.6715, 0.5795, 0.215], ["O", 0.4894, 0.1228, 0.8258], ["Hf", 0.4064, 0.5618, 0.7821], ["N", 0.4535, 0.0733, 0.3879], ["O", 0.1712, 0.9529, 0.8109], ["O", 0.8295, 0.4538, 0.8506], ["Si", 0.4801, 0.7605, 0.3035], ["O", 0.3629, 0.5403, 0.6064], ["Si", 0.3602, 0.1701, 0.0536], ["N", 0.0119, 0.4498, 0.2411], ["O", 0.1976, 0.043, 0.4775], ["O", 0.3286, 0.2948, 0.4787], ["O", 0.9849, 0.5028, 0.5206], ["O", 0.8033, 0.7043, 0.9054], ["Hf", 0.5697, 0.015, 0.2679], ["O", 0.4676, 0.2697, 0.0078], ["Hf", 0.8012, 0.8326, 0.3325], ["N", 0.417, 0.3616, 0.2439], ["N", 0.9481, 0.0018, 0.3289], ["O", 0.4841, 0.1294, 0.1542], ["Si", 0.8964, 0.7491, 0.8049], ["Hf", 0.9587, 0.6818, 0.5137], ["Hf", 0.8143, 0.0862, 0.0937], ["O", 0.9872, 0.3023, 0.7586], ["Hf", 0.3475, 0.2113, 0.3213], ["Hf", 0.4049, 0.4714, 0.3892], ["O", 0.5749, 0.4651, 0.071], ["O", 0.4459, 0.6181, 0.2863], ["N", 0.7055, 0.1524, 0.2379], ["O", 0.9041, 0.9037, 0.0357], ["O", 0.2774, 0.1156, 0.1789], ["Hf", 0.1747, 0.7992, 0.7094], ["O", 0.8184, 0.4028, 0.6169], ["O", 0.0407, 0.6661, 0.0691], ["Hf", 0.8164, 0.1276, 0.3817], ["Hf", 0.1252, 0.3522, 0.1331], ["O", 0.8811, 0.3119, 0.3705], ["O", 0.8748, 0.0614, 0.5646], ["O", 0.3375, 0.4201, 0.8533], ["Hf", 0.3547, 0.0072, 0.7994], ["Hf", 0.9535, 0.6197, 0.202], ["O", 0.7053, 0.9783, 0.4102], ["Hf", 0.0312, 0.9637, 0.9295], ["O", 0.391, 0.6, 0.9716], ["N", 0.456, 0.8586, 0.1834], ["Hf", 0.365, 0.9689, 0.5013], ["O", 0.8512, 0.8767, 0.756], ["O", 0.2696, 0.6792, 0.8029], ["O", 0.0535, 0.8361, 0.5731], ["O", 0.1421, 0.639, 0.607], ["Hf", 0.7701, 0.9237, 0.5951], ["Hf", 0.8509, 0.3547, 0.1919], ["O", 0.4232, 0.8163, 0.4201], ["O", 0.2204, 0.5002, 0.0841], ["O", 0.6803, 0.3921, 0.2651], ["N", 0.2606, 0.7915, 0.028], ["O", 0.7673, 0.1931, 0.7693], ["O", 0.9271, 0.1068, 0.9285], ["Hf", 0.5942, 0.2805, 0.1435], ["O", 0.8048, 0.7276, 0.1839], ["Hf", 0.871, 0.282, 0.905], ["Hf", 0.1776, 0.639, 0.9684], ["N", 0.988, 0.7447, 0.3474], ["O", 0.095, 0.5116, 0.8425], ["O", 0.6217, 0.9679, 0.6737], ["O", 0.5774, 0.563, 0.8211], ["O", 0.1124, 0.0089, 0.0736], ["Hf", 0.8704, 0.2288, 0.6272], ["O", 0.0245, 0.3412, 0.984], ["Hf", 0.1715, 0.3362, 0.8559], ["Hf", 0.2214, 0.2016, 0.5895], ["O", 0.5622, 0.4565, 0.4648], ["Hf", 0.0745, 0.9003, 0.406], ["N", 0.2526, 0.2777, 0.0206], ["Hf", 0.7325, 0.4142, 0.4547], ["O", 0.6176, 0.6931, 0.0479], ["N", 0.748, 0.2625, 0.0368], ["N", 0.157, 0.2583, 0.2991], ["O", 0.7236, 0.9345, 0.1818], ["Hf", 0.9703, 0.4785, 0.7101], ["O", 0.1708, 0.4054, 0.6481], ["O", 0.9071, 0.6497, 0.703], ["Hf", 0.0863, 0.0991, 0.2313], ["O", 0.6937, 0.9899, 0.9655], ["O", 0.216, 0.4963, 0.4336], ["O", 0.7898, 0.5595, 0.36], ["N", 0.8047, 0.7785, 0.5051], ["Si", 0.2199, 0.5218, 0.5769], ["O", 0.7303, 0.2317, 0.5014], ["N", 0.9541, 0.1959, 0.1623], ["Hf", 0.2805, 0.9303, 0.1314], ["O", 0.0412, 0.2395, 0.5345], ["O", 0.2132, 0.1937, 0.7651], ["Hf", 0.4424, 0.7673, 0.0061], ["O", 0.4602, 0.8716, 0.8715], ["O", 0.0354, 0.7744, 0.8524], ["N", 0.809, 0.5196, 0.1097], ["Hf", 0.6453, 0.0669, 0.8125], ["O", 0.3631, 0.0896, 0.6323], ["O", 0.339, 0.0452, 0.9839], ["Hf", 0.3867, 0.4302, 0.0423], ["O", 0.192, 0.9194, 0.282]]}, "run_times": ["r²SCAN and HSE06 on the channel's crystal in our DFT code (8 atoms): 40 s on 16 vCPUs (AMD EPYC).", "melt, quench and vibrations of the glass with PET-MAD, 6 runs (107 atoms): 871 to 2,624 s each on 4 vCPUs (AMD EPYC, Intel Xeon).", "r²SCAN relaxation of the glass in our DFT code, 6 runs (107 atoms): 244 to 1,054 s each on 16 vCPUs (AMD EPYC, Intel Xeon).", "levels of the glass in our DFT code, once with HSE06 and twice with dielectric-dependent PBE0, 6 runs (107 atoms): 476 to 722 s each on 16 vCPUs (AMD EPYC, Intel Xeon).", "melt and quench of the insulator on the channel with PET-MAD, 10 runs (221 atoms): 523 to 1,622 s each on 16 vCPUs (AMD EPYC, Intel Xeon).", "r²SCAN relaxation of the stack in our DFT code, 10 runs (221 atoms): 189 to 489 s each on 16 vCPUs (AMD EPYC)."]}